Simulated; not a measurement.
{"property": "capture of carriers at a defect's level", "host": "Hf₀.₅Zr₀.₅O₂ in hafnia's polar orthorhombic form, with Hf and Zr in alternate (001) planes", "formula": "HfZrO4", "space_group": "Pc", "defect": "C on a site of O next to Y on a site of Zr", "symbol": "C_O–Y_Zr", "level": "(-2/-3)", "lies_on": "site 3 of O's 4 kinds (2 Hf and 2 Zr at a mean 2.19 Å in the crystal)", "method": "Every value is calculated by DFT, and not measured, in our plane-wave PAW DFT code. Each is under its method's name: the screened hybrid HSE06; DD-r²SCAN, which is r²SCAN with a share of 1/ε∞ = 0.205 of unscreened exact exchange; the middle-range hybrid HISS; or plain r²SCAN, whose gap is too narrow. The cell has 144 sites, on r²SCAN's lattice, with one mean-value k-point and smooth cutoffs centred on 510 eV (HSE06 and HISS) and 540 eV (DD-r²SCAN and r²SCAN). Each charge's start came from a search of many sites, shapes and spins in r²SCAN and HSE06, on an earlier build. HSE06 relaxed those starts. To find two states that a downhill path joins, one charge's structure is then given the other charge and relaxed. Each method relaxed both states at those spins, and followed each along the line through the minima, with closed shells kept unpolarised. Lower electronic states were searched for at both minima's structures, and not at the other points. The points take a looser SCF tolerance than the default, which moved a test's energy by under 0.2 meV. Where the carrier leaves its orbital on the defect, the difference of the two curves is extended as a straight line. Levels have Kumagai and Oba's correction (Phys. Rev. B 89, 195205), and count from that method's own band edges. The ions beyond the cell are added, as a second vibration that a point charge displaces, to the relaxation energies, Huang–Rhys factors, light, barriers and cross-sections. Cross-sections follow Alkauskas, Yan and Van de Walle (Phys. Rev. B 90, 075202), on each method's anharmonic curves. All take HSE06's electron–phonon coupling with the bands within 26 meV of the edge, uncorrected for the cell's charge, and a point charge's Sommerfeld factor at HSE06's harmonic mean mass. That analysis is by our own code. There is no spin–orbit coupling, dispersion term, vibrational entropy or narrowing of the gap by vibrations.", "lab_check": {"result": "This kind missed most of the marks that were set before it was compared with measurements. Only its levels passed. The figures are HSE06's, mostly for Si, Ge and GaN, and no gate oxide or silicon nitride was checked.", "levels": "Passed in HSE06 and DD-r²SCAN, and missed in the other two. 55 of 57 were found, and missed by 0.13 eV on average (10% of the gap), and by up to 0.67. DD-r²SCAN's missed by 0.13, HISS's by 0.18 and r²SCAN's by 0.28. Differences within a host missed by 0.14 eV, which is 90% of their mean size, though those over 0.2 eV had the right sign in 93% of pairs. The only three in oxides (Ga₂O₃ and ZnO) were all about 0.4 eV too shallow (34 to 71% of their depth). HSE06's gaps of GaN and AlN are 8% too narrow, and the other hybrids' 5 to 16% too wide. Oxides' gaps may be further off.", "relaxation_energies": "Missed. 20 were too large by 0.17 eV on average (53% of the measured mean), as an offset and not a factor, and the other hybrids' were larger still. In GaN about 0.07 eV of that comes from how the measured ones are defined. Changes within a host were good to 28%, and those over 0.1 eV had the right sign in 96% of pairs. Ten phonon energies were 37% too low, largely as they leave out the ions beyond the cell.", "light": "Missed. All 16 energies were too low, by 0.45 eV on average (17%; DD-r²SCAN's missed by 12% and HISS's by 11%) and by up to 1.3 in ZnO, though changes over 0.2 eV within a host all had the right sign. Ten widths in GaN were within 11% on average, but their order was unreliable.", "cross_sections": "Missed badly. 30 of 44 got a value. The 16 that release under three times their relaxation energy were off by a median factor of 10, and by up to 10⁵. The other 14 were off by a median factor of about 6,000, and by up to 10¹⁰ or more, nearly all too low, as were all 7 at attractive centres.", "barriers": "Missed. The cross-sections' own had a value for only 11, which missed by 0.02 eV on average, or as much as their size. Of the 16 classical barriers on the curves, 8 were under 0.1 eV, and the rest were 0.12 to 2.3 eV. So a high barrier or a small cross-section here doesn't show that the real capture is slow."}, "known_error": "A random sample, of 69 levels of 25 defects, was repeated in HSE06 in a cell about twice as large, at one k-point. In gaps over 2 eV the levels moved by 0.3% of the gap on average, the relaxation energies by 1.5% of their mean and the barriers by 5% of theirs. In narrower gaps those were 1.3%, 7% and 27%, the last mostly in a few cases. Cross-sections typically moved under twofold, but at worst by over 10⁵ (in Ge). By the later, fuller set of those repeats, about one in nine distances between the minima, and one in seven Huang–Rhys factors, moved by 10% or more. Searching 26 crossings in all coordinates changed their barriers by about 20% of their mean, and lowered 5 by over 0.1 eV. In a small cell, VASP's HSE06 repeated 172 sums of the two relaxation energies to 0.3% of their mean in the wider gaps, and to 0.5% in the narrower. In one more it ended in another electronic state, and was 55% higher. A barrier that rests on an extended curve is rough. Searching 61 defects again, with three times the random moves, found a lower state at 7 of their 183 stable charges (4%).", "definitions": "Q is the mass-weighted distance along the straight line from the higher charge's minimum (x = 0) to the lower's (x = 1). A charge's relaxation energy is its energy at the other's structure above its own minimum. Its phonon energy is from the cell's curvature along Q about that minimum, and its Huang–Rhys factor counts the phonons in its relaxation. A barrier on the curves is the least classical energy at which the two states meet, with the carrier at its band's edge. Tunnelling or a crossing off the line can make a real activation energy far lower, and a repulsive centre's field adds to it. Marcus's is (released − λ)²/4λ, for the mean relaxation energy λ, where the two are within twofold. A capture is inverted if it releases more than the final charge's relaxation energy. Light's energies are vertical ones, between the level and that band's edge. They're given where they lie in the gap and both charges keep the carrier on the defect, and don't show that it glows. A width is at half height, for a Gaussian. It takes one vibration along the line for all those in the cell, and so is narrower than they would give wherever soft and stiff ones both take part. A cross-section is for direct capture by many phonons alone, into one final structure, and is the coefficient over √(3kT/m), with the density-of-states mass. It leaves out capture through excited or hydrogen-like states, other vibrations, Auger capture and light, so a real one can be far larger. The carrier is taken to be in its band, though many oxides trap holes by themselves. A host's atom between the sites, with an empty site beside it, has sometimes just swung aside by about 1 Å, with its bonds whole. A small v is a vacancy.", "notes_with_values_in_HSE06_unless_they_name_another_method": ["In this host HSE06 traps a hole with no defect, about 0.35 eV from its band's edge. So a defect binds one only by as much as its level is deeper than that.", "Some of these results are doubtful; see the notes after them."], "band_gap_eV": {"HSE06": 5.62, "DD-r²SCAN": 6.33, "HISS": 6.49, "r²SCAN": 4.47}, "level_above_valence_band_eV": {"HSE06": 3.55, "DD-r²SCAN": 4.03, "HISS": 4.32, "r²SCAN": 2.82}, "distance_between_the_minima_u½Å": {"HSE06": 2.43, "DD-r²SCAN": 2.44, "HISS": 2.45, "r²SCAN": 2.39}, "longest_move_of_an_atom_Å": {"HSE06": 0.12, "DD-r²SCAN": 0.12, "HISS": 0.13, "r²SCAN": 0.12}, "part_of_each_relaxation_energy_from_ions_beyond_the_cell_eV": 0.29, "states": [{"charge": -2, "net_spin_μB": 1, "structure_in_HSE06": "One C lies on a 4-fold site of O, with 1 Zr at 2.12 Å, 2 Hf at 2.18 to 2.20 Å, 1 Y at 2.36 Å and 4 O at 2.55 to 2.75 Å. Those two atoms are 2.36 Å apart.", "relaxation_energy_eV": {"HSE06": 0.99, "DD-r²SCAN": 1.02, "HISS": 1.06, "r²SCAN": 0.93}, "phonon_energy_meV": {"HSE06": 31, "DD-r²SCAN": 32, "HISS": 33, "r²SCAN": 30}, "Huang_Rhys_factor": {"HSE06": 26.0, "DD-r²SCAN": 27.0, "HISS": 27.0, "r²SCAN": 25.0}}, {"charge": -3, "net_spin_μB": 0, "structure_in_HSE06": "One C lies on a 4-fold site of O, with 1 Zr at 2.03 Å, 2 Hf at 2.08 to 2.12 Å, 1 Y at 2.30 Å and 1 O at 2.60 Å. Those two atoms are 2.30 Å apart.", "relaxation_energy_eV": {"HSE06": 0.97, "DD-r²SCAN": 1.0, "HISS": 1.04, "r²SCAN": 0.91}, "phonon_energy_meV": {"HSE06": 32, "DD-r²SCAN": 32, "HISS": 33, "r²SCAN": 31}, "Huang_Rhys_factor": {"HSE06": 25.0, "DD-r²SCAN": 25.0, "HISS": 26.0, "r²SCAN": 23.0}}], "electron_capture": {"reaction": "C_O–Y_Zr(-2) + e⁻ → C_O–Y_Zr(-3)", "centre": "repulsive", "energy_released_eV": {"HSE06": 2.07, "DD-r²SCAN": 2.3, "HISS": 2.17, "r²SCAN": 1.65}, "Marcus's_barrier_eV": {"HSE06": 0.3, "DD-r²SCAN": 0.42, "HISS": 0.3, "r²SCAN": 0.14}, "emitted_light_eV": {"HSE06": 1.1, "DD-r²SCAN": 1.31, "HISS": 1.13, "r²SCAN": 0.74}, "its_width_at_0_K_eV": {"HSE06": 0.49, "DD-r²SCAN": 0.5, "HISS": 0.51, "r²SCAN": 0.48}, "absorbed_light_that_frees_the_carrier_eV": {"HSE06": 3.06, "DD-r²SCAN": 3.32, "HISS": 3.23, "r²SCAN": 2.57}, "direct_multiphonon_cross_section_at_300_K_cm²": {"HSE06": 3e-22, "DD-r²SCAN": 2e-23, "HISS": 2.7e-22, "r²SCAN": 1.4e-20}, "its_range_among_the_hybrids_in_decades": 1.2, "in_HSE06": {"coupling_eV_per_u½Å": 0.0089, "coupling_taken_at": "C_O–Y_Zr(-3)", "Sommerfeld_factor_at_300_K": 0.0004, "coefficient_at_300_K_cm³_per_s": 2.6e-15, "cross_section_cm²": {"150 K": 6.4e-24, "450 K": 3.6e-21}, "its_activation_energy_near_300_K_eV": 0.16}}, "hole_capture": {"reaction": "C_O–Y_Zr(-3) + h⁺ → C_O–Y_Zr(-2)", "centre": "attractive", "energy_released_eV": {"HSE06": 3.55, "DD-r²SCAN": 4.03, "HISS": 4.32, "r²SCAN": 2.82}, "barrier_rests_on_an_extended_curve_in": "HSE06, DD-r²SCAN, HISS and r²SCAN", "barrier_on_the_curves_eV": {"HISS": "over 2.5"}, "Marcus's_barrier_eV": {"HSE06": 1.69, "DD-r²SCAN": 2.27, "HISS": "over 2.5", "r²SCAN": 0.99}, "emitted_light_eV": {"HSE06": 2.56, "DD-r²SCAN": 3.01, "HISS": 3.26, "r²SCAN": 1.9}, "its_width_at_0_K_eV": {"HSE06": 0.5, "DD-r²SCAN": 0.51, "HISS": 0.52, "r²SCAN": 0.49}, "absorbed_light_that_frees_the_carrier_eV": {"HSE06": 4.52, "DD-r²SCAN": 5.02, "HISS": 5.36, "r²SCAN": 3.73}, "doubts_on_the_cross_section": "In HSE06 the capture releases over three times its relaxation energy, where one vibration gives far too little, and other routes usually take over. The coupling along the line is very weak, as it is where symmetry forbids it, so other vibrations, or a band just past the edge, may carry the capture. An attractive centre often captures much faster through its hydrogen-like states.", "direct_multiphonon_cross_section_at_300_K_cm²": {"HSE06": "under 1e-24", "DD-r²SCAN": "under 1e-24", "HISS": "under 1e-24", "r²SCAN": "under 1e-24"}, "in_HSE06": {"coupling_eV_per_u½Å": 0.0006, "coupling_taken_at": "C_O–Y_Zr(-2)", "Sommerfeld_factor_at_300_K": 27.0}}, "agreement_between_methods": {"the_level_lies": {"in the gap's upper half": "HSE06, DD-r²SCAN, HISS and r²SCAN"}, "the_lower_barrier_on_the_curves_is": {"the electron's": "HSE06, DD-r²SCAN, HISS and r²SCAN"}, "the_electron's_capture_is": {"inverted": "HSE06, DD-r²SCAN, HISS and r²SCAN"}, "the_hole's_capture_is": {"inverted": "HSE06, DD-r²SCAN, HISS and r²SCAN"}, "range_of_λ_among_the_hybrids_as_percent_of_its_mean": 7}, "atoms_in_HSE06": {"orbital_that_takes_the_carrier": "By Löwdin's projections at x = 0.5 and one k-point, which can make like atoms differ, it has 51% on C1 (mostly p), 9% on Hf1 (mostly d), 8% on Zr1 (mostly d), 8% on Y1 (mostly d) and 5% on Hf2 (mostly d), and 1% on the half of the atoms that is furthest from the defect.", "bonds_and_near_distances_that_change_most_Å_from_-2_to_-3": ["Zr1–O12 2.229 → 2.345", "Hf1–C1 2.185 → 2.082", "Zr1–C1 2.122 → 2.026", "Hf2–C1 2.196 → 2.122", "Hf2–O11 2.155 → 2.215", "O10–Y1 3.137 → 3.196"], "columns": "atom | place at x = 0, in Å from the defect's middle | move to x = 1, in Å | moments at x = 0 and 1, in μB | Bader charges likewise", "nearest_atoms": ["C1 | -0.64 -0.75 0.64 | 0.01 0.05 0.00 | 0.55 0.00 | -1.56 -1.91", "Y1 | 0.64 0.75 -0.64 | -0.01 -0.03 -0.02 | 0.10 0.00 | 2.22 2.19", "Zr1 | -2.01 -1.59 -0.75 | 0.06 0.04 0.10 | 0.04 0.00 | 2.58 2.50", "O1 | 1.54 2.54 -1.50 | 0.01 0.02 0.00 | 0.01 0.00 | -1.38 -1.38", "Hf1 | -1.68 0.74 1.85 | 0.04 -0.06 -0.02 | 0.07 0.00 | 2.64 2.57", "Hf2 | 0.99 -1.62 1.83 | -0.08 0.04 -0.03 | 0.04 0.00 | 2.66 2.61", "O2 | 2.15 -0.30 0.62 | 0.02 0.02 0.00 | 0.01 0.00 | -1.40 -1.40", "O3 | -0.02 1.85 1.24 | -0.01 0.04 -0.02 | 0.01 0.00 | -1.39 -1.38", "O4 | -1.20 1.82 -1.53 | 0.01 0.02 -0.04 | 0.00 0.00 | -1.37 -1.37", "O5 | -0.51 -0.67 -2.05 | 0.01 0.01 -0.06 | 0.03 0.00 | -1.40 -1.41", "O6 | 2.27 -0.33 -2.02 | 0.01 -0.01 -0.01 | 0.00 0.00 | -1.39 -1.39", "O7 | -0.43 -0.65 3.18 | 0.02 0.02 0.05 | 0.03 0.00 | -1.38 -1.38", "O8 | -3.34 -0.27 0.57 | -0.01 -0.02 0.01 | 0.01 0.00 | -1.38 -1.38", "O9 | -2.60 -2.65 1.13 | -0.07 -0.07 -0.01 | 0.04 0.00 | -1.38 -1.39", "O10 | 2.67 2.40 1.09 | 0.01 0.02 0.01 | 0.00 0.00 | -1.39 -1.40", "O11 | 2.70 -2.69 1.07 | -0.03 0.00 -0.02 | 0.00 0.00 | -1.38 -1.38", "O12 | -3.84 -2.64 -1.46 | 0.01 -0.02 -0.03 | 0.00 0.00 | -1.37 -1.37"]}, "curves_in_HSE06": {"columns": "x | Q in u½Å | the cell's energy in eV above its own minimum, of C_O–Y_Zr(-2) | of C_O–Y_Zr(-3). Brackets mark a point that the curve leaves out, as one charge's electrons are changing their state there or before it, and a dash one that wasn't obtained.", "points": ["-1.98 | -4.82 | 2.593 | (5.298)", "-1.45 | -3.51 | 1.395 | 3.740", "-0.94 | -2.28 | 0.596 | 2.436", "-0.45 | -1.09 | 0.137 | 1.401", "0.00 | 0.00 | 0.000 | 0.684", "0.25 | 0.61 | 0.043 | 0.390", "0.50 | 1.21 | 0.174 | 0.176", "0.75 | 1.82 | 0.393 | 0.045", "1.00 | 2.43 | 0.703 | 0.000", "1.44 | 3.51 | 1.476 | 0.146", "1.90 | 4.60 | (2.541) | 0.609", "2.35 | 5.70 | (3.856) | 1.410", "2.81 | 6.83 | – | 2.611"]}, "host_crystal": {"primitive_cell_Å": ["0.0000 5.0511 0.0000", "-0.0077 0.0000 5.0781", "5.2654 0.0000 -0.0080"], "supercell_matrix": [[-2, 1, -1], [1, -2, -1], [-1, -2, 1]], "nearest_image_Å": 12.5, "means_over_directions_in_r²SCAN": {"optical_permittivity": 4.88, "static_permittivity": 23.6, "mean_longitudinal_optical_phonon_meV": 83}, "masses_of_one_band_and_valley_in_HSE06": {"electron": {"density_of_states": 1.8, "harmonic_mean": 1.8}, "hole": {"density_of_states": 2.5, "harmonic_mean": 1.7}}}, "notes_on_the_results": {"notes_with_values_in_HSE06_unless_they_name_another_method": ["This C_O–Y_Zr(-3) lies 0.08 eV above the lowest that was found at that charge, which lies on site 4 of O's 4 kinds (2 Hf and 2 Zr at a mean 2.19 Å in the crystal). The level between the two charges' lowest states, which needs a change of site, is at 3.47 eV from the valence band's edge.", "In the search for starts this pair at -2 and -3 lay above its separated parts at every Fermi level, so there it isn't bound, and would last only while they can't move."]}, "run_times": ["HSE06 relaxation and search for lower electronic states in our DFT code, 4 runs (144 atoms): 34 to 50 s each on one H100.", "HSE06 in our DFT code: both charges' relaxations, the points of both curves, and the searches for lower electronic states (144 atoms): 235 s on one H100.", "HSE06 relaxation of the perfect supercell, and band edges in the primitive cell, in our DFT code (144 atoms): 24 s on one H200.", "HSE06 electron–phonon couplings with the band edges in our DFT code (144 atoms): 155 s on one H100.", "DD-r²SCAN in our DFT code: both charges' relaxations, the points of both curves, and the searches for lower electronic states (144 atoms): 285 s on one H100.", "DD-r²SCAN relaxation of the perfect supercell, and band edges in the primitive cell, in our DFT code (144 atoms): 24 s on one H200.", "HISS in our DFT code: both charges' relaxations, the points of both curves, and the searches for lower electronic states (144 atoms): 314 s on one H100.", "HISS relaxation of the perfect supercell, and band edges in the primitive cell, in our DFT code (144 atoms): 34 s on one H200.", "r²SCAN in our DFT code: both charges' relaxations, the points of both curves, and the searches for lower electronic states (144 atoms): 1,198 s on 32 vCPUs (Intel Xeon Platinum 8488C).", "r²SCAN relaxation of the perfect supercell, and band edges in the primitive cell, in our DFT code (144 atoms): 17 s on 32 vCPUs (AMD EPYC)."]}